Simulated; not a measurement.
{"formula": "LuNiSi3", "space_group": "Cmmm", "property": "relaxed structure and ground state", "method": {"name": "PBE+D3", "program": "dft", "in_general": "The crystal is relaxed with density functional theory in a plane-wave PAW code, using PBE+D3, with spin. That is PBE, a GGA functional, with the D3(BJ) correction for dispersion forces. DFT starts from a learned potential's guess (PET-MAD or PET-OMat) where that lies near the starting structure, and from the starting structure too where the guess goes far. A few collinear magnetic orders are tried wherever a moment survives, and the relaxation keeps the starting symmetry unless such an order lowers it. All this is at 0 K, for perfectly ordered crystals, without zero-point energy, spin–orbit coupling or a Hubbard U."}, "values": {"volume_Å3_per_atom": 15.33, "density_g_per_cm3": 6.89, "formation_energy_eV_per_atom": -0.726, "band_gap_eV": 0.0, "magnetic_order": "none"}, "structure": {"cell": {"a": 3.851, "b": 20.723, "c": 3.842}, "sites": [["Lu", "4i", 0, 0.1695, 0], ["Ni", "4j", 0, 0.3883, 0.5], ["Si", "4i", 0, 0.4438, 0], ["Si", "4j", 0, 0.0563, 0.5], ["Si", "4j", 0, 0.2818, 0.5]], "relaxed_in": "PBE+D3", "starting_structure": "a calculated one, made by putting other elements into a structure from the Materials Project or the Crystallography Open Database and relaxing it with the learned potential PET-OMat", "before_relaxation": {"space_group": "Cmmm", "cell": {"a": 3.9, "b": 20.85, "c": 3.896}, "sites": [["Lu", "4i", 0, 0.1686, 0], ["Ni", "4j", 0, 0.3879, 0.5], ["Si", "4i", 0, 0.4437, 0], ["Si", "4j", 0, 0.0565, 0.5], ["Si", "4j", 0, 0.2814, 0.5]]}}, "notes_on_the_results": {"notes": ["Relaxed LuNiSi₃: space group Cmmm, 10 atoms in the primitive cell, 15.33 Å³ per atom, 6.89 g/cm³", "Neighbours: Lu has 10 Si at 2.90 to 3.04 Å and 4 Ni at 2.97 Å. Ni has 5 Si (1 at 2.21 and 4 at 2.24 Å) and 4 Lu at 2.97 Å. Si1 has 2 Ni at 2.24 Å, 1 Si at 2.33 Å and 2 Lu at 3.04 Å [4 more Si at 2.72 Å]. Si2 has 2 Ni at 2.24 Å, 1 Si at 2.34 Å and 2 Lu at 3.03 Å [4 more Si at 2.72 Å]. Si3 has 1 Ni at 2.21 Å, 2 Si at 2.33 Å and 6 Lu (4 at 2.90 and 2 at 3.02 Å). The shortest Lu–Lu distance is 3.84 Å and Ni–Ni 3.84 Å.", "Formation energy: −0.726 eV per atom, from hcp Lu (space group P6_3/mmc), ferromagnetic fcc Ni (space group Fm-3m) and Si (space group Fd-3m).", "Magnetism: no moments. No lower state came from starting with parallel spins.", "Band gap (PBE+D3): none, so it is a metal. The density of states at the Fermi level, averaged over about 0.1 eV, is 0.23 per eV per atom."]}, "run_times": {"this_calculation": ["The learned potential PET-OMat, first guess at the structure, which DFT may not use (10 atoms): 8 s on 4 vCPUs (AMD EPYC).", "PBE+D3 single point, 5 runs (10 atoms): from 10 s (60 k-points, spin-polarised) to 26 s (640 k-points) on 4 vCPUs (Intel Xeon), summing to 79 s.", "PBE+D3 relaxation (10 atoms, 240 k-points, 5 steps): 31 s on 4 vCPUs (Intel Xeon).", "PBE+D3 relaxation (10 atoms, 640 k-points, 4 steps): 13 s on 16 vCPUs (AMD EPYC).", "PBE+D3 single point with band energies (10 atoms, 280 k-points, bands at 280 k-points): 10 s on 16 vCPUs (AMD EPYC).", "s-dftd3, D3 dispersion energies at several volumes (10 atoms): 1 s on 4 vCPUs (AMD EPYC).", "Together these used 14 vCPU-minutes."]}}